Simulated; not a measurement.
{"subject": "Diffusion of one Ag adatom at an A step (with a square microfacet) of Ru(0001)", "series": ["Adatoms at an A step (with a square microfacet) of Ru(0001), in which the adatom changes", "Ag adatoms at an A step (with a square microfacet) of metals' close-packed faces, in which the substrate's metal changes"], "substrate": "The cell has Ru₁₀₈ and one adatom, in 8.07 × 19.12 Å at 90°, and is 24.5 Å high. It was cut from the hcp crystal (a = 2.691 Å in PBEsol, and r²SCAN+rVV10's c/a of 1.577), with close-packed rows along x, and its lowest 54 atoms are held. The slab is the vicinal (1 0 -1 8) face, whose straight steps have no kinks and lie only four or five rows apart. The clean slab was relaxed in each semilocal method, also from one random shake, which found nothing lower by over 0.02 eV. No other reconstruction was tried, whatever the real face does.", "method": {"PBEsol": "Plane-wave PAW in the DFT code, with a cutoff of 420 eV (the middle of a smooth one), 4 × 2 k-points shifted off Γ, Gaussian smearing of 0.15 eV extrapolated to zero, and a dipole correction. Sites and saddles were run without spin, unless a test of each found a lower magnetic state. Each site and saddle is converged to 0.03 eV/Å on DFT's own forces, and each saddle's DFT curvature along its path is negative or nearly zero, unless a doubt says otherwise. Forces had an SCF tolerance of 1e-6 eV an atom, which is looser than the default. Each energy had the default, and the program's search for lower electronic states. In a magnetic slab that search keeps the order of the slab's moments.", "r²SCAN+rVV10": "Converged in the same way at its own lattice constant (+0.2%), with a cutoff of 450 eV. Its points began at PBEsol's, and it had no search of its own for other sites or paths.", "RPBE": "Converged in the same way at its own lattice constant (+1.6%), with a cutoff of 420 eV. Its points began at PBEsol's, and it had no search of its own for other sites or paths.", "search": "The learned potential PET-MAD-S v1.6.0 and then PET-OMAD-S v1.0.0, corrected to this case's 53 PBEsol points, proposed the structures. From 18 unlike places it found 8 sites and traced 6 paths between sites, and 5 exchanges with one surface atom, of which DFT followed the lowest if it came within about 0.6 eV of the hops. Every energy here is DFT's, but which sites a saddle joins, and the stability of each point in other directions, rest on that corrected potential. An exchange that DFT didn't follow can still end far below the adatom's lowest site.", "left_out": "The energies have no zero-point or thermal part, and no spin–orbit coupling. The cell is neutral, and the surface has no defects but those named."}, "known_errors": ["Against 5 measured barriers along steps, r²SCAN+rVV10's median error is 35% (0.27 eV), and against 10 measured Ehrlich–Schwoebel barriers it is 0.15 eV (120% of their mean size), with 0.68 eV the worst. PBEsol's are 39% and 136%, and RPBE's 30% and 98%. Always guessing the median measured value would err by 18% and 0.05 eV (44%), so both miss our marks. It was noticed afterwards that one measured descent probably counts from a trap at the step's brink. Counted so, r²SCAN+rVV10's median error falls to 0.10 eV (85%), which still misses. Real steps have kinks, at which descent can be easier. On flat faces, mostly of metals, r²SCAN+rVV10's barriers have a median error of 26% against 87 measurements, which misses our mark of 20%.", "Against 26 measured adsorption energies of metal atoms, nearly all on metals, r²SCAN+rVV10's median error is 26% (0.53 eV; always guessing the measured median gives 15%), and it binds too strongly in 21. That misses our mark of 10%.", "A harder search from other starts, begun on another potential, was made for 7 random cases of this sort (1 slower one had not ended, and may do worse). It changed none of 27 barriers by over 0.03 eV, and 1 more had a value in only one of the searches. Rearranged structures are only met by chance, and it met one over 0.1 eV below the usual search's lowest in none of those cases.", "In 4 random cases at steps, one more layer with a finer k-mesh and more vacuum changed barriers by a mean of 0.02 eV (4% of their mean size) and at most 0.05 eV, and adsorption energies by a mean of 0.01 eV (1% or less of their mean size) and at most 0.01 eV. It changed one case's Ehrlich–Schwoebel barriers by more, from +0.09 to -0.06 eV by a hop, and from -0.07 to -0.16 by exchange. Wider terraces weren't tried. "], "meanings": "An adsorption energy is from the clean slab and the free atom, and is negative where the atom binds. The terrace's hop runs along the step, between the first and second rows behind the edge's own. A barrier for descending counts from the lowest site at the brink, or from the terrace's if the brink has none. An Ehrlich–Schwoebel barrier is the descent's saddle less that of the terrace's hop. In an exchange the adatom takes the place of an atom of the edge, and pushes it out to the step's foot. Exchange on the terrace and along the foot isn't covered, though on some (100) faces it is the terrace's easier move.", "doubts": ["Some of these results are doubtful; see the notes after them."], "energies_eV": {"barrier for hopping on the terrace": {"PBEsol": 0.08, "r²SCAN+rVV10": 0.074, "RPBE": 0.064}, "barrier for hopping along the step's foot": {"PBEsol": 0.325, "r²SCAN+rVV10": 0.295, "RPBE": 0.227}, "barrier for descending by a hop": {"PBEsol": 0.406, "r²SCAN+rVV10": 0.428, "RPBE": 0.278}, "Ehrlich–Schwoebel barrier, by a hop": {"PBEsol": 0.348, "r²SCAN+rVV10": 0.399, "RPBE": 0.231}, "energy at the step's foot, from the terrace": {"PBEsol": -0.7, "r²SCAN+rVV10": -0.671, "RPBE": -0.482}, "adsorption energy at the step's foot": {"PBEsol": -3.553, "r²SCAN+rVV10": -3.593, "RPBE": -2.54}}, "agreement_between_methods": ["The barrier for hopping along the step's foot spans 0.098 eV among these 3 methods, or 35% of their mean size.", "The adsorption energy at the step's foot spans 1.053 eV among these 3 methods, or 33% of their mean size.", "They agree on the sign of each energy that more than one of them gives."], "rates_per_second": {"about": "At 25, 100, 250 and 400 °C, for crossing one copy of that saddle from the site that its barrier counts from, by transition-state theory with no tunnelling or recrossing. Every method takes PBEsol's prefactors, which treat the adatom alone, on a held slab, as a quantum harmonic oscillator. The prefactors haven't been checked against measurements, and an error of 0.1 eV in a barrier changes a rate 49-fold at 25 °C and 5.6-fold at 400 °C.", "hopping on the terrace": {"prefactor": "1.1e12, 1.1e12, 1.1e12, 1.1e12 (from vibrations of 1.5, 1.6 and 4.2 THz at the site, and 2.1 and 4.3 THz across the saddle)", "note": "The barrier is under 3 kT from 25 °C in r²SCAN+rVV10 and RPBE, and from 100 °C in PBEsol. The motion is then no longer by separate hops, and the rate is only a scale.", "PBEsol": "5.0e10, 9.4e10, 1.9e11, 2.9e11", "r²SCAN+rVV10": "6.4e10, 1.1e11, 2.2e11, 3.2e11", "RPBE": "9.4e10, 1.5e11, 2.7e11, 3.8e11", "fastest_over_slowest": "1.9, 1.6, 1.4, 1.3"}, "hopping along the step's foot": {"prefactor": "3.0e12, 3.0e12, 2.9e12, 2.9e12 (from vibrations of 2.2, 3.0 and 4.0 THz at the site, and 2.1 and 4.3 THz across the saddle)", "PBEsol": "9.5e6, 1.2e8, 2.2e9, 1.1e10", "r²SCAN+rVV10": "3.1e7, 3.1e8, 4.2e9, 1.8e10", "RPBE": "4.3e8, 2.5e9, 1.9e10, 5.9e10", "fastest_over_slowest": "45, 21, 8.8, 5.4"}, "descending by a hop": {"prefactor": "1.3e12, 1.3e12, 1.3e12, 1.3e12 (from vibrations of 1.5, 1.6 and 4.3 THz at the site, and 2.0 and 4.1 THz across the saddle)", "PBEsol": "1.7e5, 4.1e6, 1.5e8, 1.2e9", "r²SCAN+rVV10": "7.4e4, 2.1e6, 9.5e7, 7.9e8", "RPBE": "2.5e7, 2.2e8, 2.6e9, 1.0e10", "fastest_over_slowest": "3.4e2, 1.1e2, 28, 13"}}, "sites_and_saddles_in_PBEsol": {"terrace site": {"nearest_neighbours_A": "3 Ru at 2.72", "distance_beyond_the_edge's_row_A": -3.75, "height_over_the_edge's_row_A": 2.24, "most_displaced_atom_of_the_slab": "Ru, by 0.02 Å", "adatom's_Bader_charge_e": 0.02, "adatom's_Hirshfeld_moment_muB": 0.0, "change_in_the_work_function_eV": -0.26, "atoms_around_the_adatom_A": "Ag 0.00 0.00 0.00; Ru -1.36 -0.31 -2.33; Ru 1.36 -0.31 -2.33; Ru 0.00 2.02 -1.82; Ru -2.68 2.00 -1.82; Ru 0.00 -2.55 -2.83; Ru 2.69 2.00 -1.82"}, "saddle on the terrace": {"energy_over_the_terrace_site_eV": 0.08, "nearest_neighbours_A": "1 Ru at 2.64, 1 Ru at 2.65", "distance_beyond_the_edge's_row_A": -3.36, "height_over_the_edge's_row_A": 2.26, "most_displaced_atom_of_the_slab": "Ru, by 0.04 Å", "adatom's_Bader_charge_e": 0.02, "adatom's_Hirshfeld_moment_muB": 0.0, "change_in_the_work_function_eV": -0.27, "adatom's_rough_share_of_the_motion_along_the_path": 0.99, "atoms_around_the_adatom_A": "Ag 0.00 0.00 0.00; Ru -0.68 -0.69 -2.45; Ru 0.71 1.66 -1.93; Ru -1.99 1.62 -1.91; Ru 2.02 -0.67 -2.41; Ru -0.66 3.80 -1.46; Ru -3.36 -0.68 -2.43"}, "site at the brink": {"energy_over_the_terrace_site_eV": 0.021, "nearest_neighbours_A": "3 Ru at 2.72", "distance_beyond_the_edge's_row_A": -1.43, "height_over_the_edge's_row_A": 2.24, "most_displaced_atom_of_the_slab": "Ru, by 0.07 Å", "adatom's_Bader_charge_e": 0.0, "adatom's_Hirshfeld_moment_muB": 0.0, "change_in_the_work_function_eV": -0.27, "atoms_around_the_adatom_A": "Ag 0.00 0.00 0.00; Ru 1.36 -0.27 -2.33; Ru 0.00 1.96 -1.88; Ru -1.36 -0.27 -2.33; Ru 2.68 1.89 -1.86; Ru -2.69 1.89 -1.86; Ru 0.00 -2.56 -2.83"}, "saddle of the descent by a hop": {"energy_over_the_terrace_site_eV": 0.427, "nearest_neighbours_A": "2 Ru at 2.65", "distance_beyond_the_edge's_row_A": 1.03, "height_over_the_edge's_row_A": 2.05, "most_displaced_atom_of_the_slab": "Ru, by 0.03 Å", "adatom's_Bader_charge_e": -0.03, "adatom's_Hirshfeld_moment_muB": 0.0, "change_in_the_work_function_eV": -0.2, "adatom's_rough_share_of_the_motion_along_the_path": 0.99, "atoms_around_the_adatom_A": "Ag 0.00 0.00 0.00; Ru 1.35 -0.57 -2.21; Ru -1.35 -0.57 -2.21; Ru 0.00 -2.70 -2.69; Ru -1.35 1.56 -3.81; Ru 1.34 1.56 -3.81"}, "site at the step's foot": {"energy_over_the_terrace_site_eV": -0.7, "nearest_neighbours_A": "2 Ru at 2.73, 3 Ru at 2.80", "distance_beyond_the_edge's_row_A": 2.42, "height_over_the_edge's_row_A": 0.23, "most_displaced_atom_of_the_slab": "Ru, by 0.04 Å", "adatom's_Bader_charge_e": -0.04, "adatom's_Hirshfeld_moment_muB": 0.0, "change_in_the_work_function_eV": -0.07, "atoms_around_the_adatom_A": "Ag 0.00 0.00 0.00; Ru 1.36 -0.20 -2.36; Ru -1.36 -0.20 -2.36; Ru -1.34 -2.34 -0.74; Ru 1.34 -2.34 -0.74; Ru 0.00 2.06 -1.90; Ru 0.00 -2.51 -2.87; Ru 2.69 2.04 -1.90; Ru -2.69 2.04 -1.90"}, "saddle along the step's foot": {"energy_over_the_terrace_site_eV": -0.374, "nearest_neighbours_A": "1 Ru at 2.59, 1 Ru at 2.83, 1 Ru at 2.88, 1 Ru at 2.96", "distance_beyond_the_edge's_row_A": 2.81, "height_over_the_edge's_row_A": 0.25, "most_displaced_atom_of_the_slab": "Ru, by 0.08 Å", "adatom's_Bader_charge_e": 0.0, "adatom's_Hirshfeld_moment_muB": 0.0, "change_in_the_work_function_eV": -0.12, "adatom's_rough_share_of_the_motion_along_the_path": 0.99, "atoms_around_the_adatom_A": "Ag 0.00 0.00 0.00; Ru -0.10 -0.59 -2.52; Ru -0.10 -2.69 -0.85; Ru 1.25 1.66 -1.99; Ru -1.44 1.66 -1.99; Ru 2.59 -0.57 -2.45; Ru -2.79 -0.57 -2.45; Ru 2.58 -2.67 -0.85; Ru -2.78 -2.67 -0.85"}}, "clean_surface": {"work_function_eV": {"PBEsol": 4.84, "r²SCAN+rVV10": 4.81, "RPBE": 4.54}, "largest_Hirshfeld_moment_of_an_atom_muB": {"PBEsol": 0.0, "r²SCAN+rVV10": 1.0, "RPBE": 0.0}}, "free_atom": {"moment_muB": {"PBEsol": 1.0, "r²SCAN+rVV10": 1.0, "RPBE": 1.0}}, "notes_on_the_results": {"doubts": ["For the saddle along the step's foot, the program warned in r²SCAN+rVV10 that it couldn't confirm the electronic state as the lowest.", "The clean slab is magnetic in r²SCAN+rVV10 (up to 1.00 μB on an atom), but not in PBEsol and RPBE. That magnetism may be an error of the functional, which its values then carry."]}, "run_times": ["r²SCAN+rVV10 relaxation of a bulk metal in the DFT code (2 atoms): 12 s on 8 vCPUs (AMD EPYC).", "r²SCAN+rVV10 relaxation of a clean slab (108 atoms): 6,406 s on 16 vCPUs (AMD EPYC).", "PBEsol relaxation of a bulk metal in the DFT code (2 atoms): 8 s on 8 vCPUs (AMD EPYC).", "PBEsol relaxation of a clean slab, 2 runs (108 atoms): 129 to 625 s each on 16 vCPUs (AMD EPYC).", "search for sites and paths on the learned potential PET-MAD-S v1.6.0 (109 atoms): 442 s on 8 vCPUs (AMD EPYC).", "PBEsol single points that steer the search in the DFT code, 5 runs (109 atoms): 120 to 604 s each on 16 vCPUs (AMD EPYC 9755, Intel Xeon).", "search for sites and paths on the learned potential PET-OMAD-S v1.0.0, corrected to the DFT points so far, 6 runs (109 atoms): 150 to 366 s each on 8 vCPUs (AMD EPYC, Intel Xeon).", "PBEsol points that settle a minimum, and its search for lower states, in the DFT code, 6 runs (109 atoms): 737 to 1,532 s each on 16 vCPUs (AMD EPYC, Intel Xeon).", "PBEsol points that settle a saddle, and its search for lower states, in the DFT code, 3 runs (109 atoms): 909 to 1,976 s each on 16 vCPUs (AMD EPYC, Intel Xeon).", "PBEsol single point of a clean slab, with the search for lower states, in the DFT code (108 atoms): 435 s on 16 vCPUs (AMD EPYC).", "PBEsol states of a free atom in the DFT code (1 atoms): 9 s on 8 vCPUs (AMD EPYC).", "PBEsol single points for the adatom's vibrations in the DFT code, 6 runs (109 atoms): 601 to 889 s each on 16 vCPUs (AMD EPYC 9755, Intel Xeon, Intel Xeon 6975P-C).", "r²SCAN+rVV10 single point of a clean slab, with the search for lower states, in the DFT code (108 atoms): 4,851 s on 16 vCPUs (AMD EPYC).", "r²SCAN+rVV10 states of a free atom in the DFT code (1 atoms): 28 s on 8 vCPUs (AMD EPYC).", "r²SCAN+rVV10 points that settle a minimum, and its search for lower states, in the DFT code, 3 runs (109 atoms): 3,388 to 9,625 s each on 32 vCPUs (Intel Xeon).", "r²SCAN+rVV10 points that settle a saddle, and its search for lower states, in the DFT code, 3 runs (109 atoms): 2,863 to 4,616 s each on 32 vCPUs (AMD EPYC, Intel Xeon).", "RPBE relaxation of a bulk metal in the DFT code (2 atoms): 8 s on 8 vCPUs (AMD EPYC).", "RPBE relaxation of a clean slab, 2 runs (108 atoms): 229 to 538 s each on 16 vCPUs (AMD EPYC).", "RPBE single point of a clean slab, with the search for lower states, in the DFT code (108 atoms): 675 s on 16 vCPUs (AMD EPYC).", "RPBE states of a free atom in the DFT code (1 atoms): 10 s on 8 vCPUs (AMD EPYC).", "RPBE points that settle a minimum, and its search for lower states, in the DFT code, 3 runs (109 atoms): 618 to 1,151 s each on 16 vCPUs (AMD EPYC, Intel Xeon).", "RPBE points that settle a saddle, and its search for lower states, in the DFT code, 3 runs (109 atoms): 810 to 1,359 s each on 16 vCPUs (Intel Xeon)."]}